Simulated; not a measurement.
{"formula": "Cs4Y3NpTe8", "space_group": "R-3m", "property": "Bader charges", "method": {"name": "r²SCAN+rVV10, with Bader's analysis of the density", "program": "our DFT code", "known_error": "In our tests on over 100 crystals, our DFT code's and VASP's mean charges of an element differed by 0.01 e in the median, and by about 0.3 e at most, in perchlorates, where our DFT code's match a calculation with all the electrons."}, "notes": ["A Bader charge is not an oxidation state: in a salt it's usually smaller, and in an alloy it also counts how the atoms share the space.", "Our own script averages the atoms' charges, and gives any maximum of the density on a bond between two like atoms of a non-metal or metalloid to those atoms.", "The values leave out spin–orbit coupling.", "The remaining notes are on the crystal's structure and ground state.", "A partly filled 5f shell has several states in r²SCAN, and a calculation can end in one that is up to 0.1 eV per atom above the lowest, with another gap and another ranking of the magnetic orders.", "The ground state's moments on neptunium are the spins alone, without the orbital moments that spin–orbit coupling brings. The real moments on neptunium, and their order, may be quite different, or they may vanish.", "The ground state's two gaps alone don't show whether spin–orbit coupling has inverted the bands.", "With moments on an open 5f shell, the gap in r²SCAN+rVV10 was typically one to two thirds of HSE06's in our tests, both without spin–orbit coupling, which may narrow them.", "With spin–orbit coupling a gap in r²SCAN+rVV10 is usually too narrow, unless the bands are inverted, so it needn't be nearer the real one than the gap without.", "r²SCAN+rVV10 can choose the wrong magnetic order, or give one to a crystal that really has none."], "caution": "The crystal's structure or ground state is in some doubt; see the notes after the results.", "values": {"mean_charges_e": {"Cs": 0.75, "Y": 1.89, "Np": 1.68, "Te": -1.3}, "mean_basin_volumes_Å3": {"Cs": 40.0, "Y": 16.9, "Np": 23.9, "Te": 49.6}}, "structure": {"cell": {"a": 9.103, "c": 26.387}, "sites": [["Cs", "3a", 0, 0, 0], ["Cs", "9e", 0.5, 0, 0], ["Y", "9d", 0.5, 0, 0.5], ["Np", "3b", 0, 0, 0.5], ["Te", "6c", 0, 0, 0.2304], ["Te", "18h", 0.1643, 0.8357, 0.1025]], "relaxed_in": "r²SCAN+rVV10", "starting_structure": "a calculated one from the Alexandria database"}, "ground_state": {"method": "r²SCAN+rVV10", "program": "our DFT code", "energy_above_hull_meV_per_atom": 0, "magnetic_order": "ferromagnetic", "kind_of_order_is_decided_in_this_method": false}, "notes_on_the_results": {"notes": ["The remaining notes are on the crystal's structure and ground state.", "The magnetic order is undecided, since the orders that were compared may have ended in different structures or states.", "Its orbitals stay ordered only under a strain of 1.5%, more than they cause, so that was kept, and its energy is a little above its minimum.", "A distortion to a lower symmetry strains the crystal by up to 1.1%, which is averaged out in the structure that is given."]}, "run_times": {"this_property": ["Our DFT code, r²SCAN+rVV10 single point with Bader charges (16 atoms, 64 k-points, spin-polarised): 4.9 min on 16 vCPUs (Intel Xeon)."]}}